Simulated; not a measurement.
{"series": "Films of melt-quenched TaN between two crystals of Ir(111)", "what_changes": "the film's thickness", "about": "These values are gathered from the members' own records, and the series may have further members that aren't given here. A pair of members is compared in the methods that have both. The methods disagree on it if two put it in opposite orders, each by more than any stated margin, and it's otherwise too close to tell if one is within that margin. Signs are counted likewise. A percentage is null where the mean size is within the margin. Agreement between methods doesn't show that they're right.", "quantities": [{"quantity": "the specific resistance at 300 K, in fΩ m²", "methods_and_checks": ["Landauer transmission at zero bias between perfect leads, by plane-wave DFT, with every method on one structure. The value is 1/G − (1/G₁ + 1/G₂)/2, where G₁ and G₂ are the ballistic conductances of the two leads alone. Each quenched film is another random sample. In our first ten, a film's three samples spanned a median 19% in resistance, and 5% (but up to 42%) in rigid work. So a difference of that size between members may be chance, however well the methods agree on it. This method missed its lab check. On sharp joins of 27 pairs of elemental metals, the main method differed from the resistances measured in cold, mostly sputtered multilayers by a factor of 1.8 on average, with 16 too high, and several off by over threefold. A magnet counted by a quarter of the sum of its two spins' resistances. Without the 4 pairs that mix most in those samples the mean factor was 1.6. Where two pairs' measurements differ by over 75%, it ordered them rightly 83% of the time. Through a layer of h-BN it was many orders of magnitude under the one measurement, whose transferred sheet may not have been in clean contact. We found no usable measurement for a conducting liner, a residue or a compound's join."], "members": [{"member": "about 5 Å of melt-quenched TaN", "note": "The film is disordered, apart from any layering: in its most ordered slice of 16 heavy atoms, the strongest Bragg peak off the normal has 0.68 of a lattice's amplitude, against 0.58 for random places. Of its 16 N atoms, the lower lead bonds to 1 and the upper to 1. Other samples, in r²SCAN: 4.29 (0.07 J/m² higher) and 3.61 (0.68 J/m² higher).", "r²SCAN": 5.84, "PBEsol": 4.64, "LAK": 7.11}, {"member": "about 10 Å of melt-quenched TaN", "note": "The film is partly ordered: in its most ordered slice of 16 heavy atoms, the strongest Bragg peak off the normal has 0.85 of a lattice's amplitude, against 0.69 for random places. Of its 32 N atoms, the lower lead bonds to none and the upper to none. Other samples, in r²SCAN: 5.91 (0.20 J/m² higher) and 5.74 (0.51 J/m² higher).", "r²SCAN": 6.48, "PBEsol": 5.73, "LAK": 7.09}, {"member": "about 15 Å of melt-quenched TaN", "note": "The film is disordered, apart from any layering: in its most ordered slice of 16 heavy atoms, the strongest Bragg peak off the normal has 0.84 of a lattice's amplitude, against 0.71 for random places. Of its 48 N atoms, the lower lead bonds to none and the upper to none. Other samples, in r²SCAN: 7.27 (0.55 J/m² higher) and 7.48 (0.56 J/m² higher).", "r²SCAN": 6.5, "PBEsol": 5.55, "LAK": 7.18}, {"member": "about 20 Å of melt-quenched TaN", "note": "The film is disordered, apart from any layering: in its most ordered slice of 16 heavy atoms, the strongest Bragg peak off the normal has 0.82 of a lattice's amplitude, against 0.73 for random places. Of its 64 N atoms, the lower lead bonds to 1 and the upper to 1. Other samples, in r²SCAN: 7.48 (0.01 J/m² higher) and 8.36 (0.38 J/m² higher).", "r²SCAN": 9.18, "PBEsol": 8.29, "LAK": 9.96}], "agreement": {"margin": 0.02, "all methods": {"on_each_member's_sign": {"agree": 4, "disagree": 0}, "on_each_pair's_order": {"agree": 4, "disagree": 1, "too_close_to_tell": 1}}, "PBEsol against r²SCAN": {"on_each_member's_sign": {"agree": 4, "disagree": 0}, "on_each_pair's_order": {"agree": 5, "disagree": 0, "too_close_to_tell": 1}, "mean_difference": -0.948, "mean_absolute_difference_as_percent_of_the_mean_size": 13.5, "mean_absolute_difference_in_changes_between_members_as_percent_of_their_mean_size": 14.0}, "LAK against r²SCAN": {"on_each_member's_sign": {"agree": 4, "disagree": 0}, "on_each_pair's_order": {"agree": 4, "disagree": 0, "too_close_to_tell": 2}, "mean_difference": 0.835, "mean_absolute_difference_as_percent_of_the_mean_size": 11.9, "mean_absolute_difference_in_changes_between_members_as_percent_of_their_mean_size": 20.7}}}, {"quantity": "the least rigid work of separation that was found, in J/m²", "methods_and_checks": ["Plane-wave DFT, at 0 K, with the other methods as single points. Each quenched film is another random sample. In our first ten, a film's three samples spanned a median 19% in resistance, and 5% (but up to 42%) in rigid work. So a difference of that size between members may be chance, however well the methods agree on it. The stack is parted at the weakest rigid cut that was found, which may run through the film, along one of its faces or just inside a lead. The rigid work of separation leaves each half's atoms as they were. Works of adhesion missed our lab check, on 12 similar pairs, nearly all with Cu. Clean cells at 0 K differed from the measurements, most of which were made hot, by 99% of their size on average (10 too high)."], "members": [{"member": "about 5 Å of melt-quenched TaN", "note": "The film is disordered, apart from any layering: in its most ordered slice of 16 heavy atoms, the strongest Bragg peak off the normal has 0.68 of a lattice's amplitude, against 0.58 for random places. Of its 16 N atoms, the lower lead bonds to 1 and the upper to 1. The cut leaves 8 N + 8 Ta of the film below it and 8 N + 8 Ta above. Other samples, in r²SCAN: 3.94 and 3.84.", "r²SCAN": 2.57, "PBEsol": 2.68, "RPBE": 1.79}, {"member": "about 10 Å of melt-quenched TaN", "note": "The film is partly ordered: in its most ordered slice of 16 heavy atoms, the strongest Bragg peak off the normal has 0.85 of a lattice's amplitude, against 0.69 for random places. Of its 32 N atoms, the lower lead bonds to none and the upper to none. The cut leaves the film whole, and tears 12 Ir from the upper lead (whose planes have 12). Other samples, in r²SCAN: 3.88 and 3.89.", "r²SCAN": 3.73, "PBEsol": 4.09, "RPBE": 2.98}, {"member": "about 15 Å of melt-quenched TaN", "note": "The film is disordered, apart from any layering: in its most ordered slice of 16 heavy atoms, the strongest Bragg peak off the normal has 0.84 of a lattice's amplitude, against 0.71 for random places. Of its 48 N atoms, the lower lead bonds to none and the upper to none. The cut leaves the film whole, and tears 12 Ir from the lower lead (whose planes have 12). Other samples, in r²SCAN: 3.83 and 3.83.", "r²SCAN": 3.83, "PBEsol": 4.21, "RPBE": 3.07}, {"member": "about 20 Å of melt-quenched TaN", "note": "The film is disordered, apart from any layering: in its most ordered slice of 16 heavy atoms, the strongest Bragg peak off the normal has 0.82 of a lattice's amplitude, against 0.73 for random places. Of its 64 N atoms, the lower lead bonds to 1 and the upper to 1. The cut leaves the film whole, and tears 12 Ir from the upper lead (whose planes have 12). Other samples, in r²SCAN: 3.87 and 3.79.", "r²SCAN": 3.89, "PBEsol": 4.27, "RPBE": 3.13}], "agreement": {"margin": 0.05, "all methods": {"on_each_member's_sign": {"agree": 4, "disagree": 0}, "on_each_pair's_order": {"agree": 6, "disagree": 0}}, "PBEsol against r²SCAN": {"on_each_member's_sign": {"agree": 4, "disagree": 0}, "on_each_pair's_order": {"agree": 6, "disagree": 0}, "mean_difference": 0.307, "mean_absolute_difference_as_percent_of_the_mean_size": 8.8, "mean_absolute_difference_in_changes_between_members_as_percent_of_their_mean_size": 20.4}, "RPBE against r²SCAN": {"on_each_member's_sign": {"agree": 4, "disagree": 0}, "on_each_pair's_order": {"agree": 6, "disagree": 0}, "mean_difference": -0.763, "mean_absolute_difference_as_percent_of_the_mean_size": 21.8, "mean_absolute_difference_in_changes_between_members_as_percent_of_their_mean_size": 2.2}}}]}